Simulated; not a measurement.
{"formula": "Cs3KAg2H6", "space_group": "P-3m1", "property": "effective masses", "method": {"name": "r²SCAN+rVV10 without spin–orbit coupling or phonons, as the bare bands' conductivity masses, averaged over each edge's carriers at 300 K", "program": "The DFT code and BoltzTraP2 26.3.1", "known_error": "In our tests against HSE06 with spin–orbit coupling, r²SCAN's mean masses were 8% off for the electrons of 12 semiconductors and 13% off for the holes of nine, which were mostly too light."}, "notes": ["A carrier's mass is the harmonic mean over directions.", "The distance to the next band is the least at one k-point, among the states within 0.1 eV of the edge.", "The remaining notes are on the crystal's structure and ground state.", "The gap in r²SCAN+rVV10 is typically 20 to 30% too narrow, by our tests."], "structure": {"cell": {"a": 6.695, "c": 7.516}, "sites": [["Cs", "1a", 0, 0, 0], ["Cs", "2d", "1/3", "2/3", 0.2759], ["K", "1b", 0, 0, 0.5], ["Ag", "2d", "1/3", "2/3", 0.7287], ["H", "6i", 0.1809, 0.8191, 0.7227]], "relaxed_in": "r²SCAN+rVV10", "starting_structure": "a calculated one from the Alexandria database"}, "values": {"electron_mass_mₑ": 2.0, "electron_masses_by_direction_mₑ": {"in the ab plane": 2.2, "along c": 1.8}, "electron_density_of_states_mass_mₑ": 2.2, "effective_density_of_conduction_states_at_300_K_per_cm3": 8.3e+19, "conduction_bottom_at": "A", "distance_to_the_next_conduction_band_eV": 0.47, "hole_mass_mₑ": 1.0, "hole_masses_by_direction_mₑ": {"in the ab plane": 1.0, "along c": 1.1}, "hole_density_of_states_mass_mₑ": 1.5, "effective_density_of_valence_states_at_300_K_per_cm3": 4.8e+19, "valence_top_at": "K", "distance_to_the_next_valence_band_eV": 0.24}, "ground_state": {"method": "r²SCAN+rVV10", "program": "dft", "energy_above_hull_meV_per_atom": 21, "magnetic_order": "none"}, "run_times": {"this_property": ["r²SCAN+rVV10 single point with band energies (12 atoms, 36 k-points, bands at 27 k-points): 12 s on 4 vCPUs (Intel Xeon).", "r²SCAN+rVV10 single point with band energies, 4 runs (12 atoms, 36 k-points): from 8 s (bands at 191 k-points) to 13 s (bands at 170 k-points) on 16 vCPUs, summing to 38 s.", "BoltzTraP2, band interpolation and Boltzmann transport (12 atoms, 5 bands, 348 irreducible k-points): 3 s on 4 vCPUs (Intel Xeon).", "Together these used 11 vCPU-minutes."]}}